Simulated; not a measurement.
{"formula": "ThS2", "space_group": "Pnma", "property": "relaxed structure and ground state", "method": {"name": "r²SCAN", "program": "VASP 6.6.1", "in_general": "The crystal is relaxed with density functional theory in VASP, a plane-wave PAW code, using r²SCAN, a meta-GGA functional, with spin. DFT starts from a learned potential's guess (PET-MAD or PET-OMat) where that lies near the starting structure, and from the starting structure too where the guess goes far. A few collinear magnetic orders are tried wherever a moment survives, and the relaxation keeps the starting symmetry unless such an order lowers it. All this is at 0 K, for perfectly ordered crystals, without zero-point energy, spin–orbit coupling, a Hubbard U or long-range dispersion forces. VASP gives the energies, forces and stresses, and our own optimiser moves the atoms and the cell, with the stress corrected for the finite cutoff."}, "notes": ["Thorium has no stable isotope, so this crystal is radioactive."], "structure": {"cell": {"a": 7.288, "b": 4.311, "c": 8.653}, "sites": [["Th", "4c", 0.25, 0.25, 0.1162], ["S", "4c", 0.3605, 0.25, 0.4286], ["S", "4c", 0.473, 0.25, 0.8354]], "relaxed_in": "r²SCAN", "starting_structure": "a measured one from the Crystallography Open Database", "before_relaxation": {"space_group": "Pnma", "cell": {"a": 7.267, "b": 4.273, "c": 8.615}, "sites": [["Th", "4c", 0.2474, 0.25, 0.1198], ["S", "4c", 0.3597, 0.25, 0.4302], ["S", "4c", 0.4703, 0.25, 0.8338]]}}, "values": {"volume_Å3_per_atom": 22.66, "density_g_per_cm3": 7.24, "formation_energy_eV_per_atom": -2.306, "cohesive_energy_eV_per_atom": 6.23, "band_gap_eV": 1.43, "least_direct_gap_eV": 1.43, "magnetic_order": "none"}, "measured": ["Measured at an unlisted temperature: a = 7.267 Å, b = 4.273 Å and c = 8.615 Å (Zeitschrift für Naturforschung A 39, 778, 1984; COD 7222862). The relaxed volume is 1.6% larger. In the measured cell, the relaxed fractional coordinates put every atom within 0.04 Å of its measured place."], "notes_on_the_results": {"notes": ["Relaxed ThS₂: space group Pnma, 12 atoms in the primitive cell, 22.66 Å³ per atom, 7.24 g/cm³", "Neighbours: Th has 9 S at 2.82 to 3.30 Å. S1 has 4 Th (3 at 2.82 and 1 at 2.87 Å). S2 has 5 Th (1 at 2.92, 2 at 2.98 and 2 at 3.30 Å).", "Formation energy: −2.306 eV per atom, from fcc Th (space group Fm-3m) and orthorhombic S₈ (space group Fddd).", "Cohesive energy: 6.23 eV per atom, from free atoms. The elements' own are Th 5.92, S 2.93. These all leave out spin–orbit coupling, which usually lowers a free atom's energy more than a bound one's, and so would probably lower the crystal's cohesive energy. Th's measured enthalpy of sublimation is 6.2 eV (the OECD NEA's Chemical Thermodynamics). The method's error in an element's own can carry over to a compound's.", "Magnetism: no moments survive from a start with parallel spins.", "Band gap (r²SCAN): 1.43 eV, direct, at Γ."]}, "run_times": {"this_calculation": ["VASP, r²SCAN single point, 2 runs (12 atoms): 3.9 min (72 k-points) and 5.3 min (24 k-points, spin-polarised, light settings) on 4 vCPUs (AMD EPYC).", "The learned potential PET-OMat, finite-difference Hessian to precondition DFT's relaxation (12 atoms): 17 s on 4 vCPUs (Intel Xeon).", "VASP, r²SCAN relaxation (12 atoms, 24 k-points, 4 steps): 7.5 min on 4 vCPUs (AMD EPYC).", "VASP, r²SCAN single point with band energies (12 atoms, 32 k-points, bands at 83 k-points): 8.4 min on 4 vCPUs (AMD EPYC).", "Together these used 1.7 vCPU-hours."]}}